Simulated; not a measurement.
{"formula": "Ni2InSbO6", "space_group": "R3", "property": "quasiparticle band gap", "method": {"name": "G₀W₀ from r²SCAN, without phonons or spin–orbit coupling, but for the values that name the coupling", "program": "VASP 6.6.1", "known_error": "In our tests on 16 magnetic insulators of 3d metals, G₀W₀ from r²SCAN missed the measured gap, mostly an optical one, by 0.35 eV on average and by 1.1 at worst, and was usually too narrow."}, "notes": ["The d orbitals of Ni are filled as in the ground state, but neither r²SCAN nor G₀W₀ has a U.", "The least direct gap is taken within one spin.", "VASP gives the quasiparticle levels, in the ground state's magnetic order, and our own scripts extrapolate them in k-points and basis and interpolate them between k-points.", "Coordinates of k are in the reciprocal axes of the conventional cell.", "The remaining notes are on the crystal's structure and ground state.", "r²SCAN+U can choose the wrong magnetic order, or give one to a crystal that really has none."], "caution": "Some of these results are doubtful; see the notes after them.", "values": {"band_gap_eV": 2.41, "gap_type": null, "valence_top_at": "near k = (0.38, 0.25, 0.29)", "conduction_bottom_at": "Γ", "least_direct_gap_eV": 2.45, "least_direct_gap_at": "Γ", "numerical_error_eV": 0.07, "band_gap_with_spin_orbit_eV": 2.4, "band_gap_in_r²SCAN_eV": 1.39, "distance_between_the_two_spins'_valence_tops_eV": 0.05, "distance_between_the_two_spins'_conduction_bottoms_eV": 0.0, "quasiparticle_weight_at_valence_top": 0.7, "quasiparticle_weight_at_conduction_bottom": 0.81}, "structure": {"cell": {"a": 5.228, "c": 14.066}, "sites": [["Ni", "3a", 0, 0, 0], ["Ni", "3a", 0, 0, 0.4946], ["In", "3a", 0, 0, 0.2064], ["Sb", "3a", 0, 0, 0.6972], ["O", "9b", 0.0137, 0.7162, 0.6015], ["O", "9b", 0.0254, 0.3469, 0.7625]], "relaxed_in": "r²SCAN+U (U = 2.4 eV on Ni)", "starting_structure": "a calculated one from the Materials Project"}, "ground_state": {"method": "r²SCAN+U", "program": "our DFT code", "energy_above_hull_meV_per_atom": 3, "band_gap_eV": 2.02, "band_gap_with_spin_orbit_eV": 2.02, "magnetic_order": "ferrimagnetic"}, "notes_on_the_results": {"notes": ["The valence top is in the spin of the negative moments, and the conduction bottom in the other.", "Other k-points, in another valley or along a flat band, lie so near an edge in energy that whether the gap is direct is too close to tell.", "The valence top of the spin of the negative moments lies 0.05 eV above the other spin's, and the two spins' conduction bottoms are level. So either spin may have the valence top and the conduction bottom, whichever is named here.", "By their charge within the atoms' spheres, at the nearest k-points that were calculated, the states at the top are 62% Ni d and 28% O p, and those at the bottom 20% O s, 15% O p and 13% Sb s. At the k-points that were calculated, the lowest empty level with 35% or more of its charge in d orbitals lies 1.86 eV above the bottom. It has 71% in them, with most on Ni. In r²SCAN that margin is 1.38 eV. In these runs r²SCAN's own gap is 1.39 eV. The electrons' permittivity ε∞, in the RPA on r²SCAN's orbitals, is 4.9 on the finest mesh, and 5.3 on the one before. The quasiparticles' weights Z are 0.70 at the top and 0.81 at the bottom.", "Convergence: meshes of 8 and 16 k-points, with the screening and the empty bands cut off at 100 eV, put the two edge states 2.34 eV apart. Extrapolating the mesh changes that by +0.02 eV, and extrapolating the basis by +0.05 eV. These steps are numerical, and only their sum is G₀W₀'s gap. The basis's effect was found on a coarse mesh, with cutoffs of up to 400 eV, and carried to these states by a fit on their orbitals. The gap's numerical error is about ±0.07 eV, mostly from the basis.", "With spin–orbit coupling and the spins along c, the gap is 2.40 eV and the lowest empty d level lies 1.85 eV above the bottom. The shifts are those of like states in self-consistent r²SCAN+U, at the edges' k-points and others near them in energy. That run has a U of 4 eV, starts from the collinear filling of the d orbitals, and tries no other.", "The remaining notes are on the crystal's structure and ground state.", "Its opposed Ni moments are equal, as in an antiferromagnet, and it counts as ferrimagnetic only because no symmetry relates their sites."]}, "run_times": {"this_property": ["VASP, G₀W₀@r²SCAN quasiparticle energies with ground states in r²SCAN+U and r²SCAN, 4 runs (10 atoms, spin-polarised): from 99 s (4 k-points, 304 bands, 100 eV screening cutoff) to 8.0 min (4 k-points, 1,120 bands, 260 eV screening cutoff) on 16 vCPUs, summing to 21 min.", "VASP, G₀W₀@r²SCAN quasiparticle energies with ground states in r²SCAN+U and r²SCAN (10 atoms, 4 k-points, 2,080 bands, 400 eV screening cutoff, spin-polarised): 26 min on 32 vCPUs (Intel Xeon).", "VASP, r²SCAN+U band energies with and without spin–orbit coupling, including ground states in r²SCAN+U and r²SCAN (10 atoms, 4 k-points, spin-polarised): 11 min on 16 vCPUs (AMD EPYC).", "Together these used 22 vCPU-hours."]}}